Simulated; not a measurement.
{"formula": "C12H16F6N2O4V2", "space_group": "P-1", "property": "refractive index and optical absorption", "method": {"name": "r²SCAN+rVV10 by independent particles, moved to HSE06's gap, without excitons, local fields, phonons or spin–orbit coupling", "program": "dft", "known_error": "We have no test on magnets, and in our tests on 54 other crystals with direct gaps over 1.2 eV, it missed the refractive index measured below the gap by 3% on average."}, "notes": ["The onsets share the error of HSE06's gap. In our tests on seven magnetic oxides of Ti or V, HSE06's gap was 0.9 to 2.2 eV wider than the measured one.", "The remaining notes are on the crystal's structure and ground state.", "Without a U, the gap in r²SCAN+rVV10 of a compound with moments on an open d shell can be several times too narrow.", "r²SCAN+rVV10 can choose the wrong magnetic order, or give one to a crystal that really has none."], "caution": "Some of these results are doubtful; see the notes after them.", "structure": {"cell": {"a": 3.851, "b": 10.266, "c": 11, "alpha": 63.05, "beta": 82.94, "gamma": 87.03}, "sites": [["N", "2i", 0.1423, 0.2559, 0.0795], ["H", "2i", 0.082, 0.4257, 0.133], ["H", "2i", 0.0728, 0.3906, 0.4686], ["H", "2i", 0.1989, 0.0814, 0.0338], ["H", "2i", 0.1747, 0.0828, 0.7523], ["H", "2i", 0.3089, 0.3213, -0.0077], ["H", "2i", 0.307, 0.7192, 0.6541], ["H", "2i", 0.4691, 0.3908, 0.4753], ["H", "2i", 0.4637, 0.8821, 0.4518], ["V", "2i", 0.3303, 0.6598, 0.2502], ["C", "2i", 0.0092, 0.3138, 0.1631], ["C", "2i", 0.0773, 0.1176, 0.107], ["C", "2i", 0.1269, 0.971, 0.7742], ["C", "2i", 0.1961, 0.7698, 0.7173], ["C", "2i", 0.2623, 0.9167, 0.6819], ["C", "2i", 0.4593, 0.0147, 0.5538], ["O", "2i", 0.2935, 0.4271, 0.4098], ["O", "2i", 0.3482, 0.8264, 0.1363], ["F", "2i", 0.175, 0.3769, 0.723], ["F", "2i", 0.2613, 0.6944, 0.4117], ["F", "2i", 0.409, 0.5737, 0.127]], "relaxed_in": "r²SCAN+rVV10", "starting_structure": "a measured one from the Crystallography Open Database"}, "values": {"refractive_index_at_long_wavelengths": 1.72, "electronic_permittivity": 2.98, "refractive_index_at_589_nm": 1.76, "refractive_index_at_589_nm_by_polarisation": {"at 23° from a": 1.52, "at 10° from b": 1.75, "at 46° from c": 1.99}, "birefringence_at_long_wavelengths": 0.418, "birefringence_at_589_nm": 0.473, "abbe_number": 24, "onset_of_direct_absorption_at_1_per_μm_eV": 2.99, "onset_above_band_gap_eV": 0.04, "onset_of_direct_absorption_at_10_per_μm_eV": 4.8, "direct_absorption_at_589_nm_per_μm": 0, "efficiency_of_an_ideal_solar_cell_0.5_μm_thick_by_direct_absorption_percent": 0.8}, "ground_state": {"method": "r²SCAN+rVV10", "program": "dft", "energy_above_hull_meV_per_atom": 151, "magnetic_order": "antiferromagnetic"}, "notes_on_the_results": {"notes": ["Every transition is moved up by 2.07 eV, which makes the least direct gap 2.96 eV, as in HSE06. That is also its band gap, to within 0.02 eV.", "The transition across r²SCAN+rVV10's least direct gap is forbidden or nearly so: its Kane energy 2|p|²/m is under 0.01 eV. The first transition at that point whose mean Kane energy is 1 eV or more lies 1.85 eV higher.", "Some polarisation reaches 1 per μm at 2.98 eV, and each has done so by 5.02 eV. But they don't all reach it at once until 5.85 eV.", "Up to 10 eV, the mean ε₂, smoothed, has peaks of 4.6 at 5.1 eV, 0.96 at 5.7 eV, 3.0 at 7.3 eV and 1.8 at 9.3 eV.", "Sunlight (AM1.5G) offers 2.1 mA/cm² above the band gap of 2.95 eV, of which a film 500 nm thick on a mirror, with no reflection at its front, absorbs 0.3. With only the radiative loss of a perfect absorber with that gap, a film's efficiency would be 0.8%. That is as uncertain as the absorption near the edge.", "The shift exceeds the gap that it corrects, so the strength of the absorption near the edge is uncertain. Where that absorption is strong, the index is uncertain too, even at long wavelengths. In a magnet one shift for all transitions is crude, and those within an ion's own shell, which colour many such crystals, are missing. Local fields would lower the index and the absorption most for light polarised perpendicular to its chains."]}, "run_times": {"this_property": ["HSE06 single point with band energies (84 atoms, 12 k-points, bands at 6 k-points, spin-polarised): 1.9 min on 32 vCPUs (AMD EPYC).", "r²SCAN+rVV10 single point with independent-particle optics, 2 runs (84 atoms, 60 k-points, spin-polarised): 2.5 min (1 k-point for the optics, 119 empty bands) and 2.0 h (213 empty bands) on 16 vCPUs (AMD EPYC).", "Together these used 33 vCPU-hours."]}}